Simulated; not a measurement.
{"formula": "Ag3SF", "space_group": "R3", "property": "elastic stiffness", "method": {"name": "r²SCAN, from the stresses under strains of about 1% with the atoms relaxed, at 0 K", "program": "dft", "known_error": "In our tests of r²SCAN on semiconductors and insulators without moments, the bulk modulus was typically 6% from the measured one (167 crystals), and the shear modulus 4%, mostly too high (57)."}, "notes": ["The constants are the independent ones, in Voigt's notation, with x along a and y in the plane of a and b.", "The first three moduli are a polycrystal's, as Hill's means of Reuss's and Voigt's bounds, and they give the sound speeds and the Debye temperature. The hydrostatic bulk modulus is a single crystal's, in the limit of zero pressure. The minimum conductivity is Cahill's estimate of what vibrations alone would carry in the same solid fully disordered, at high temperature, and isn't the crystal's.", "An elastically stable crystal can still have unstable vibrations.", "The remaining notes are on the crystal's structure and ground state.", "r²SCAN puts Cu's and Ag's filled d levels too high, so such a compound's gap is typically 0.6 to 1.1 eV too narrow, and can close."], "caution": "The crystal's structure or ground state is in some doubt; see the notes after the results.", "structure": {"cell": {"a": 6.124, "c": 8.911}, "sites": [["Ag", "9b", 0.0073, 0.2827, 0], ["S", "3a", 0, 0, 0.2002], ["F", "3a", 0, 0, 0.6123]], "relaxed_in": "r²SCAN", "starting_structure": "a calculated one, made by putting other elements into a structure from the Materials Project or the Crystallography Open Database and relaxing it with the learned potential PET-OMat"}, "values": {"bulk_modulus_GPa": 49.0, "shear_modulus_GPa": 10.5, "young_modulus_GPa": 29.5, "poisson_ratio": 0.4, "elastically_stable": true, "elastic_constants_GPa": {"C11": 65.5, "C12": 42.0, "C13": 42.2, "C33": 58.3, "C44": 12.2, "C14": 5.0, "C15": 1.4}, "density_g_per_cm3": 6.45, "hydrostatic_bulk_modulus_GPa": 49.0, "bulk_modulus_bounds_GPa": [49.0, 49.1], "shear_modulus_bounds_GPa": [9.6, 11.4], "universal_anisotropy_index": 0.95, "bulk_over_shear_modulus": 4.66, "young_moduli_along_x_y_z_GPa": [27.0, 27.0, 25.2], "linear_compressibilities_along_x_y_z_per_TPa": [5.95, 5.95, 8.54], "longitudinal_sound_speed_km_per_s": 3.13, "transverse_sound_speed_km_per_s": 1.28, "mean_sound_speed_km_per_s": 1.45, "debye_temperature_K": 160, "minimum_lattice_thermal_conductivity_W_per_m_K": 0.44}, "ground_state": {"method": "r²SCAN", "program": "dft", "energy_above_hull_meV_per_atom": 27, "magnetic_order": "none"}, "notes_on_the_results": {"notes": ["The remaining notes are on the crystal's structure and ground state.", "The crystal's relaxation moved far from the starting structure.", "Another structure of this formula, one from Alexandria in space group P2_1/c, lies 20 meV per atom below the crystal."]}, "run_times": {"this_property": ["r²SCAN relaxation in a fixed cell for the elastic constants, 5 runs (5 atoms, 648 k-points): from 11 s (4 steps) to 36 s (5 steps) on 16 vCPUs (AMD EPYC), summing to 2.2 min.", "r²SCAN single point for the elastic constants (5 atoms, 648 k-points): 14 s on 4 vCPUs (AMD EPYC).", "Together these used 36 vCPU-minutes."]}}